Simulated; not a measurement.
{"step": "Al(CH3CH(CH2)CH3)(iPr-amd)* → Al(CH3CH(CH2)CH3)* + iPr-amd*", "abbreviations": {"CH3CH(CH2)CH3": "isobutyl, C4H9", "iPr-amd": "N,N'-diisopropylacetamidinate, C8H17N2"}, "face": "CoAl(110)", "about": "Part of a network of reactions for the thermal atomic layer deposition of CoAl on itself. The slab was cut from the crystal at rev-vdW-DF2's lattice (a = 2.839 Å), and is 6.2 Å thick, with its lowest 50% of atoms held and Al and Co outermost. It's the face that NiAl and RhAl have lowest in rev-vdW-DF2, and its surface energy is 5% above that of CoAl's own lowest, (210), at the middle of the film's range of chemical potentials. In rev-vdW-DF2's tests of this slab with Cl, CO and an adatom, a finer k-mesh than the energies' moved an energy of adsorption by up to 0.02 eV (0.8%), a wider cell (where the site was the same) by 0.006 eV (0.3%), and more held layers by 0.04 eV (1.9%), where the percentages are of those energies' mean size. The clean slab has no moment in rev-vdW-DF2, but r²SCAN+rVV10 has a magnetic state that is 41 meV an atom lower, which isn't used.", "method": "Plane-wave PAW DFT in our DFT code. rev-vdW-DF2 made the structures and vibrations, from starts that learned potentials proposed, and r²SCAN+rVV10, optB88-vdW and RPBE are single points on those structures. optB88-vdW is close kin to rev-vdW-DF2, so their agreement shows little, and RPBE has no dispersion, so it binds large fragments too weakly. A star marks what is adsorbed. Each fragment is alone in its cell on a clean face, where a film that grows is crowded and rough. Energies are electronic, with no zero-point energy unless they say so. The slab is Al56Co56, with its lowest 56 atoms held, in a cell of 1.60 nm² by 25 Å, with a dipole correction. Its k-mesh is 2×2 shifted for structures and 2×2 shifted for energies, which are extrapolated from a Gaussian smearing of 0.2 eV. Each energy had a search for lower electronic states. rev-vdW-DF2's also tested for a magnet, and the other methods have spin only where it found one. Wavenumbers are with the slab held still, so by the reduced mass the stretch of a bond to one of its atoms is too low, by up to about half where that atom is much the lighter. Reactants and products are each at their lowest found, and apart, from runs that aren't among those timed here. Atoms count as bonded within 1.22 times the sum of their covalent radii plus 0.1 Å, and hollows of different stacking aren't told apart.", "search": "The learned potential PET-MAD began 32 scans, and refined the lowest, which it also tried at 24 other places. Another learned potential climbed from 32 copies of the lowest tops. DFT tried 4 of the lowest paths, and a lower one may exist. Moves between sites and conformers are taken to be faster than the step. One calculator jumped between all these structures, which is the likely cause of any warning on its trajectory's energy.", "known_errors": ["Against 15 barriers of small molecules on Ru, Rh, Ir and NiAl, derived from measurements (three are those of functionals that match molecular beams, one of them RPBE), the mean absolute error was 0.41 eV (46% of the mean size) in rev-vdW-DF2, 0.50 (55%) in r²SCAN+rVV10, 0.35 (39%) in optB88-vdW and 0.16 (18%) in RPBE. On average rev-vdW-DF2 put the 7 from the gas 0.56 eV (77%) too low, the 5 splittings on the surface 0.29 eV (31%) too low and the 3 recombinations 0.28 eV (22%) too high. In rev-vdW-DF2, 29 differences between them of over 0.2 eV (0.87 on average) were 58% off, and 86% had the right sign. So rev-vdW-DF2 missed our pass mark (0.2 eV and 25%, with differences under 50% off and 85% right in sign). RPBE met it. Trends between faces are barely tested. No measured case had a halogen, a precursor or a large ligand, or was on Mo or a silicide.", "In all 26 whole reactions that were checked against tabulated enthalpies (of metal halides, carbonyls and RuO₄), all four methods put the way from the gaseous precursor to the film too far uphill, by a mean 1.6 to 1.9 eV a molecule (47% to 57% of the mean size). Their spread doesn't show this error, and how it's shared among the steps is unknown.", "A random 162 steps were searched again on PET-MAD alone, about three times as hard and from another seed. In rev-vdW-DF2 its top was over 0.1 eV lower (about 14% of a typical barrier) in 24, and that much higher in 11. Only 10 of the lower ones were converged saddles that lead to the products, and those were at most 0.5 eV lower.", "As a test of the program alone, VASP made r²SCAN+rVV10 single points on the same structures for 1099 steps of smaller fragments without spin. Its barriers differed from our DFT code's by a mean 0.004 eV (0.6% of their mean size), and by at most 0.03."], "outcome": "The top is a saddle that was converged on DFT's forces, with a negative curvature along its mode. DFT relaxations from its two sides gave the structures before and after it. Those could stop at 0.05 eV/Å, so either may be a shelf and no true minimum.", "top_above_the_reactants_eV": {"rev-vdW-DF2": 0.55, "r²SCAN+rVV10": 0.51, "optB88-vdW": 0.63, "RPBE": 0.77, "range": "0.26 eV, 42% of their mean size (0.12 eV without RPBE)"}, "reaction_energy_eV": {"rev-vdW-DF2": 0.0, "r²SCAN+rVV10": -0.15, "optB88-vdW": 0.18, "RPBE": 0.28, "range": "0.43 eV, 282% of their mean size (0.33 eV without RPBE)", "signs": "differ"}, "rates": {"about": "By transition-state theory, at kT/h over the highest in free energy of the top and the two sides, with no tunnelling, diffusion or count of equivalent paths. Where two fragments meet, a constant is per site, and is to be multiplied by both coverages. The adsorbate's atoms vibrate harmonically on a rigid slab, with imaginary modes and those under 50 cm⁻¹ raised to that, which understates the entropy of what is loosely bound.", "°C": [200, 300, 400], "forward": {"rev-vdW-DF2_zero_point_change_to_the_top_eV": -0.01, "rev-vdW-DF2_prefactor_over_the_top_at_300_°C_per_s": "4.8e+12", "log10_rate_constant_per_s": {"rev-vdW-DF2": [6.9, 7.9, 8.6], "r²SCAN+rVV10": [7.3, 8.3, 8.9], "optB88-vdW": [6.1, 7.3, 8.1], "RPBE": [4.6, 6.0, 7.0], "range": [2.7, 2.3, 1.9], "range_without_RPBE": [1.2, 1.0, 0.8]}}, "backward": {"rev-vdW-DF2_zero_point_change_to_the_top_eV": -0.01, "rev-vdW-DF2_prefactor_over_the_top_at_300_°C_per_s": "1.6e+13", "log10_rate_constant_per_s": {"rev-vdW-DF2": [7.4, 8.4, 9.2], "r²SCAN+rVV10": [6.2, 7.5, 8.4], "optB88-vdW": [8.6, 9.4, 10.0], "RPBE": [8.1, 9.0, 9.7], "range": [2.4, 1.9, 1.6], "range_without_RPBE": [2.4, 1.9, 1.6]}}}, "in_rev-vdW-DF2": {"apart": {"Al(CH3CH(CH2)CH3)(iPr-amd)*": "Al to 1 Al and 1 Co; N to 1 Al", "Al(CH3CH(CH2)CH3)*": "Al to 2 Al and 2 Co", "iPr-amd*": "C to 1 Co; N to 1 Al and 1 Co (×2)"}, "along_the_path": {"before": {"eV_against_the_top_on_the_structures_mesh": -0.27, "parting_Al1–N20_Å": 2.09, "bonded": "Al to 2 Al and 2 Co; N to 1 Al; N to 1 Co"}, "top": {"eV_against_the_top_on_the_structures_mesh": 0.0, "parting_Al1–N20_Å": 2.85, "bonded": "Al to 2 Al and 1 Co; N to 1 Al; N to 1 Co"}, "after": {"eV_against_the_top_on_the_structures_mesh": -0.26, "parting_Al1–N20_Å": 4.09, "bonded": "Al to 2 Al and 2 Co; N to 1 Al; N to 1 Al and 1 Co; H to 1 Co"}}, "at_the_top": {"bonds_to_the_slab_Å": {"Al1–Co(s)": [2.18], "Al1–Al(s)": [2.97, 3.06], "N20–Al(s)": [1.97], "N31–Co(s)": [2.06]}, "own_bonds_Å": {"Al1–C2": 1.98, "C2–C5": 1.54, "C5–C7": 1.53, "C5–C11": 1.53, "C15–C19": 1.51, "C19–N20": 1.35, "N20–C21": 1.49, "C21–C23": 1.53, "C21–C27": 1.53, "C19–N31": 1.34, "N31–C32": 1.5, "C32–C34": 1.53, "C32–C38": 1.53}, "bader_charge_e": 0.13, "bader_charges_e": {"Al1": 1.68, "C2": -0.68, "C5": 0.09, "C7": 0.01, "C11": 0.01, "C15": 0.02, "C19": 0.97, "N20": -1.35, "C21": 0.32, "C23": 0.02, "C27": 0.01, "N31": -1.12, "C32": 0.3, "C34": 0.01, "C38": 0.01}, "work_function_eV": {"clean": 5.01, "with_it": 3.83}, "d_band_centre_of_the_bonded_atoms_when_clean_eV": -0.72, "largest_move_of_a_slab_atom_Å": 0.22, "wavenumbers_cm-1": "84i 39 41 52 57 68 74 79 111 115 131 140 148 155 165 184 184 208 230 231 247 253 258 286 287 294 314 343 348 364 388 403 414 435 455 486 571 579 604 641 699 756 788 789 861 885 894 895 903 928 930 939 945 991 995 999 1006 1022 1099 1107 1109 1113 1143 1149 1159 1161 1180 1235 1246 1267 1289 1292 1315 1342 1345 1350 1353 1365 1366 1366 1384 1390 1401 1413 1424 1424 1427 1429 1431 1436 1438 1439 1442 1448 1452 1460 1473 2494 2557 2872 2894 2900 2910 2914 2920 2925 2938 2967 2973 2975 2983 2983 2984 2989 2997 2997 2999 3001 3006 3014 3025 3058 3086", "structure_Å": "Al1 0.00 0.00 1.90; C2 0.25 -0.44 3.82; H3 -0.02 -1.51 3.91; H4 -0.51 0.11 4.40; C5 1.64 -0.19 4.42; H6 1.58 -0.40 5.51; C7 2.69 -1.15 3.84; H8 2.83 -0.97 2.76; H9 2.39 -2.20 3.96; H10 3.67 -1.00 4.32; C11 2.07 1.26 4.24; H12 1.34 1.96 4.67; H13 2.19 1.51 3.17; H14 3.04 1.46 4.72; C15 -3.45 -0.46 4.18; H16 -3.15 -1.40 4.65; H17 -2.88 0.34 4.65; H18 -4.51 -0.29 4.41; C19 -3.21 -0.48 2.69; N20 -2.77 0.65 2.08; C21 -2.92 2.01 2.66; H22 -2.83 2.67 1.74; C23 -1.79 2.50 3.57; H24 -0.80 2.38 3.08; H25 -1.75 2.00 4.54; H26 -1.92 3.58 3.75; C27 -4.30 2.33 3.22; H28 -5.09 1.90 2.58; H29 -4.44 3.43 3.23; H30 -4.45 1.97 4.25; N31 -3.38 -1.58 1.95; C32 -3.97 -2.81 2.58; H33 -4.30 -3.40 1.68; C34 -5.26 -2.64 3.40; H35 -5.09 -2.45 4.47; H36 -5.83 -3.58 3.32; H37 -5.89 -1.84 2.99; C38 -2.93 -3.68 3.28; H39 -2.05 -3.84 2.63; H40 -3.37 -4.67 3.50; H41 -2.58 -3.25 4.22; Al(s) 1.96 -1.04 -0.07; Al(s) -0.37 2.31 -0.07; Co(s) -0.32 -0.16 -0.25; Al(s) -2.65 0.64 0.12; Co(s) -2.75 -1.86 0.01"}}, "notes": ["Whatever has over nine atoms other than H is in a wider cell than the rest. Each energy is taken against its own cell's clean slab."], "run_times": ["a search for a fragment's poses with the learned potential PET-MAD (153 atoms): 2,064 s on 16 vCPUs (Intel Xeon).", "a search for a step's saddles with the learned potential PET-MAD (153 atoms): 2,146 s on 16 vCPUs (Intel Xeon).", "rev-vdW-DF2 search for a saddle and its ends in our DFT code, with the learned potential PET-MAD choosing the steps, 2 runs (153 atoms): 1,045 to 2,072 s each on 16 vCPUs (AMD EPYC, Intel Xeon).", "rev-vdW-DF2 relaxation of a slab in our DFT code (112 atoms): 90 s on 16 vCPUs (AMD EPYC).", "rev-vdW-DF2 single point on a slab in our DFT code, with a search for lower electronic states, 3 runs (112 to 153 atoms): 39 to 1,234 s each on 16 vCPUs (AMD EPYC).", "r²SCAN+rVV10 single point on a slab in our DFT code, with a search for lower electronic states, 2 runs (112 to 153 atoms): 229 to 581 s each on 16 vCPUs (AMD EPYC, Intel Xeon).", "optB88-vdW single point on a slab in our DFT code, with a search for lower electronic states, 2 runs (112 to 153 atoms): 59 to 127 s each on 16 vCPUs (AMD EPYC, Intel Xeon).", "RPBE single point on a slab in our DFT code, with a search for lower electronic states, 2 runs (112 to 153 atoms): 37 to 49 s each on 16 vCPUs (AMD EPYC).", "searches for saddles and their ends with a learned potential, and not DFT (153 atoms): 22 s on one shared H100.", "rev-vdW-DF2 force constants of an adsorbate by finite differences in our DFT code, 7 runs (153 atoms): 860 to 3,114 s each on 16 vCPUs (AMD EPYC, Intel Xeon)."]}